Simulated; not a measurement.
{"formula": "TlMnBr3", "space_group": "Pnma", "property": "band gap", "method": {"name": "HSE06, without phonons or spin–orbit coupling, but for the values that name the coupling", "program": "dft", "known_error": "In our tests on 44 magnetic insulators of 3d metals, HSE06 missed the measured gap, mostly an edge of absorption, by 0.7 eV on average, and was usually too wide."}, "notes": ["HSE06's band edges were sought on its k-mesh, at points where the ground state's bands lie at or near their edges, and where its own levels pointed to a narrower gap. So a place that symmetry doesn't fix is usually taken from those bands, and is only rough.", "Excitations within a partly filled d shell can absorb light far below this gap.", "That is with the moments along c, and is only an estimate, since a magnet's band edges may be other states in the two methods.", "Coordinates of k are in the reciprocal axes of the conventional cell.", "The remaining notes are on the crystal's structure and ground state.", "r²SCAN+U+rVV10 can choose the wrong magnetic order, or give one to a crystal that really has none."], "values": {"band_gap_eV": 3.32, "gap_type": "indirect", "valence_top_at": "Γ", "conduction_bottom_at": "near k = (0, 0.48, 0)", "least_direct_gap_eV": 3.88, "least_direct_gap_at": "near k = (0, 0.46, 0)", "band_gap_with_spin_orbit_eV": 3.0, "sizes_of_the_largest_moments_within_atomic_spheres_μB": {"Mn": 4.52}}, "structure": {"cell": {"a": 9.318, "b": 3.995, "c": 15.209}, "sites": [["Tl", "4c", 0.0609, 0.25, 0.1751], ["Mn", "4c", 0.3372, 0.25, 0.9437], ["Br", "4c", 0.2182, 0.25, 0.7892], ["Br", "4c", 0.3296, 0.25, 0.5041], ["Br", "4c", 0.4752, 0.25, 0.103]], "relaxed_in": "r²SCAN+U+rVV10 (U = 1.7 eV on Mn)", "starting_structure": "a calculated one from the Open Quantum Materials Database"}, "ground_state": {"method": "r²SCAN+U+rVV10", "program": "dft", "energy_above_hull_meV_per_atom": 0, "band_gap_eV": 2.89, "band_gap_with_spin_orbit_eV": 2.57, "magnetic_order": "antiferromagnetic"}, "notes_on_the_results": {"notes": ["The gap with spin–orbit coupling is HSE06's, less the 0.32 eV that the coupling takes from the gap in r²SCAN+U+rVV10 on this structure."]}, "run_times": {"this_property": ["HSE06 single point with band energies (20 atoms, 24 k-points, bands at 6 k-points, spin-polarised): 77 s on 32 vCPUs (Intel Xeon).", "PBEsol+U single point (20 atoms, 6 k-points, spin-polarised): 14 s on 4 vCPUs (Intel Xeon).", "HSE06 single point (20 atoms, 24 k-points, spin-polarised): 47 s on 32 vCPUs (Intel Xeon).", "Together these used 67 vCPU-minutes."]}}